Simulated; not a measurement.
{"formula": "LaAlO3", "space_group": "Cmcm", "property": "dielectric response", "method": {"name": "r²SCAN perturbation theory, at 0 K", "program": "dft", "known_error": "In our tests against measurements, in r²SCAN, electronic permittivities of main-group and closed-shell compounds were typically 4% too high (65 crystals), and static ones under 20 were 4% off (85, mostly measured at room temperature)."}, "notes": ["The indices and the reflectance, at normal incidence, hold well below the gap and above the vibrations, and the polarisability is by Clausius and Mossotti's relation. A single permittivity is a mean over directions, and the single index and the reflectance follow from the mean electronic permittivity. The principal indices are listed lowest first, and the birefringence is their spread.", "Tensors have x along a and y in the plane of a and b, and a Born tensor is that of the atom at its site's listed position, with a row for each direction of the field. An element's sites are numbered in the structure's order.", "The listed frequencies are harmonic, at Γ and transverse, with each degenerate set given once. Stability away from Γ wasn't calculated.", "The remaining notes are on the crystal's structure and ground state.", "The gap in r²SCAN is typically 20 to 30% too narrow, by our tests."], "structure": {"cell": {"a": 12.304, "b": 7.095, "c": 10.177}, "sites": [["La", "4a", 0, 0, 0], ["La", "8e", 0.3292, 0, 0], ["Al", "4c", 0, 0.406, 0.25], ["Al", "8g", 0.1289, 0.7944, 0.25], ["O", "4c", 0, 0.9042, 0.25], ["O", "8f", 0, 0.3118, 0.0911], ["O", "8g", 0.1191, 0.5458, 0.25], ["O", "16h", 0.1773, 0.1565, 0.5936]], "relaxed_in": "r²SCAN", "starting_structure": "a calculated one from the Alexandria database"}, "values": {"static_permittivity": 13.6, "electronic_permittivity": 3.35, "ionic_permittivity": 10.2, "refractive_index": 1.83, "principal_refractive_indices": [1.822, 1.833, 1.836], "birefringence": 0.014, "reflectance_below_the_gap": 0.086, "electronic_polarisability_Å3_per_formula_unit": 7.76, "static_permittivity_tensor": [[15.0, 0, 0], [0, 14.9, 0], [0, 0, 10.8]], "electronic_permittivity_tensor": [[3.36, 0, 0], [0, 3.37, 0], [0, 0, 3.32]], "born_charges_e": [{"site": "La1", "mean": 4.0, "tensor": [[3.85, 0, 0], [0, 4.5, -0.04], [0, -0.06, 3.64]]}, {"site": "La2", "mean": 3.99, "tensor": [[4.3, 0, 0], [0, 4.04, -0.01], [0, 0.01, 3.62]]}, {"site": "Al1", "mean": 2.5, "tensor": [[2.35, 0, 0], [0, 2.22, 0], [0, 0, 2.92]]}, {"site": "Al2", "mean": 2.47, "tensor": [[2.23, -0.06, 0], [-0.06, 2.29, 0], [0, 0, 2.88]]}, {"site": "O1", "mean": -2.04, "tensor": [[-2.17, 0, 0], [0, -1.45, 0], [0, 0, -2.5]]}, {"site": "O2", "mean": -2.24, "tensor": [[-2.05, 0, 0], [0, -2.61, -0.43], [0, -0.44, -2.07]]}, {"site": "O3", "mean": -2.04, "tensor": [[-1.64, -0.31, 0], [-0.31, -2.0, 0], [0, 0, -2.47]]}, {"site": "O4", "mean": -2.2, "tensor": [[-2.42, 0.21, 0.37], [0.28, -2.17, -0.22], [0.39, -0.23, -2.0]]}], "infrared_active_frequencies_cm-1": [84, 108, 112, 125, 138, 140, 151, 162, 175, 177, 187, 190, 215, 232, 256, 256, 282, 288, 319, 322, 329, 391, 419, 431, 447, 491, 495, 612, 616, 683, 735, 757, 779, 807, 810, 824, 829], "permittivity_that_each_adds": [0.0, 0.0, 0.03, 1.09, 0.01, 1.42, 0.04, 1.07, 0.85, 0.47, 0.77, 0.11, 1.92, 0.12, 0.03, 0.03, 0.0, 0.07, 0.0, 0.61, 0.62, 0.04, 0.02, 0.0, 0.0, 0.0, 0.12, 0.12, 0.12, 0.1, 0.1, 0.0, 0.13, 0.0, 0.14, 0.05, 0.03], "other_optical_frequencies_cm-1": [82, 109, 113, 126, 126, 135, 149, 151, 163, 170, 186, 194, 194, 220, 228, 241, 242, 248, 255, 264, 286, 288, 296, 311, 313, 333, 349, 349, 353, 369, 388, 417, 440, 449, 494, 507, 508, 523, 612, 616, 708, 711, 764, 802, 806, 823, 826, 827, 831, 909], "highest_polar_longitudinal_frequency_cm-1": 904}, "measured": ["Measured on LaAlO3 (phase not stated): electronic permittivity 4.", "Measured on LaAlO3 (perovskite, R-3c): electronic permittivity 4.51 (single crystal, FTIR reflectivity with factorized TO-LO fit).", "Measured on LaAlO3 (R-3c): refractive index 2 (at 1240 nm, spectroscopic ellipsometry).", "Measured on LaAlO3 (phase not stated): refractive index 4.98 (at 299792 nm, at 1 THz).", "Measured on LaAlO3 (R-3c): refractive index 2 (single crystal, at 611 nm).", "Measured on LaAlO3 (rhombohedral perovskite, R-3c): static permittivity 24 (approximate value).", "Measured on LaAlO3 (rhombohedral perovskite, R-3c): static permittivity 23.4 (ceramic, 298 K, microwave frequency).", "Measured on LaAlO3 (perovskite): static permittivity 24 (approximate)."], "ground_state": {"method": "r²SCAN", "program": "dft", "energy_above_hull_meV_per_atom": 50, "magnetic_order": "none"}, "notes_on_the_results": {"notes": ["Of the 10.2 that the ions add to the mean permittivity, 1.92 comes from the vibration at 215 cm⁻¹ (kinetic energy 61% O, 27% La and 11% Al), 1.42 from that at 140 cm⁻¹ (72% La, 16% O and 12% Al) and 1.09 from that at 125 cm⁻¹ (77% La and 15% O). The polar vibrations' mean frequency, weighted by what each adds and taken over inverse squares, is 180 cm⁻¹.", "The lowest optical vibration's kinetic energy is 96% La, and the highest one's 53% O and 47% Al.", "The structure's symmetry forbids piezoelectricity.", "The remaining notes are on the crystal's structure and ground state.", "The crystal lies 50 meV per atom above another structure of this formula, a measured one (COD 1521190) in space group R-3c."]}, "run_times": {"this_property": ["r²SCAN DFPT Γ-point phonons, permittivity and Born charges with their ground state (30 atoms, 24 k-points, further k-points of its own for the field's response): 66 s on 16 vCPUs (AMD EPYC)."]}}